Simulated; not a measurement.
{"formula": "K3NbO3S", "space_group": "P2_1/m", "property": "band gap", "method": {"name": "HSE06, without phonons or spin–orbit coupling, but for the values that name the coupling", "program": "dft"}, "notes": ["Coordinates of k are in the reciprocal axes of the conventional cell."], "values": {"band_gap_eV": 4.62, "gap_type": "indirect", "valence_top_at": "zone-boundary point k = (0.5, 0, 0)", "conduction_bottom_at": "Γ", "least_direct_gap_eV": 4.67, "least_direct_gap_at": "Γ", "band_gap_with_spin_orbit_eV": 4.62}, "structure": {"cell": {"a": 6.815, "b": 6.115, "c": 8.883, "beta": 103.95}, "sites": [["K", "2e", 0.191, 0.25, 0.033], ["K", "2e", 0.2548, 0.25, 0.4955], ["K", "2e", 0.7322, 0.25, 0.2185], ["Nb", "2e", 0.7887, 0.25, 0.7096], ["O", "2e", 0.6748, 0.25, 0.5011], ["O", "4f", 0.0526, 0.5081, 0.2369], ["S", "2e", 0.5334, 0.25, 0.8483]], "relaxed_in": "r²SCAN", "starting_structure": "a calculated one from the Open Quantum Materials Database"}, "ground_state": {"method": "r²SCAN", "program": "dft", "energy_above_hull_meV_per_atom": 20, "band_gap_eV": 4.02, "magnetic_order": "none"}, "notes_on_the_results": {"notes": ["Spin–orbit coupling doesn't change the gap in r²SCAN on this structure, and so is taken not to change HSE06's."], "on_the_method": {"known_error": "In our tests on 35 oxides of early transition metals to which it gave over 4 eV, HSE06's gap was always wider than the measured one, mostly an edge of absorption, by 1.0 eV on average."}}, "run_times": {"this_property": ["HSE06 single point with band energies (16 atoms, 18 k-points, bands at 6 k-points): 17 s on 16 vCPUs (AMD EPYC).", "r²SCAN+SOC single point with band energies (16 atoms, 30 k-points, with a search for the band edges over many further k-points): 13 s on 16 vCPUs (AMD EPYC).", "Together these used 8.0 vCPU-minutes.", "Of these, the runs added for a study of the band edges with spin–orbit coupling (methods run: r²SCAN+SOC) used 3.5 vCPU-minutes.", "A calculation may also rest on runs that weren't added for it."]}}